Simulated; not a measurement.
{"formula": "CaLaAgTe2Se", "space_group": "Cmcm", "property": "electric field gradients and quadrupole couplings", "method": {"name": "r²SCAN+rVV10", "program": "dft", "known_error": "In our tests on 74 crystals, 83 quadrupole couplings of various elements lay typically 10% from the measured ones, and within 25% four times in five, though small ones can be far off."}, "notes": ["The gradients are for atoms at rest. Vzz is the tensor's principal value of largest size. A coupling is the size of eQVzz/h, for the isotope's tabulated quadrupole moment Q (Stone, IAEA, INDC(NDS)-0833, 2021).", "Spin–orbit coupling is left out, which can move the gradients at and beside Te. In our tests it moved some heavy elements' by next to nothing, and Bi's in Bi₂Se₃ by over half.", "The remaining notes are on the crystal's structure and ground state.", "r²SCAN+rVV10 puts Cu's and Ag's filled d levels too high, so such a compound's gap is typically 0.6 to 1.1 eV too narrow, and can close.", "With spin–orbit coupling a gap in r²SCAN+rVV10 is usually too narrow, so it needn't be nearer the real one than the gap without."], "caution": "Some of these results are doubtful; see the notes after them.", "values": {"sites": {"Ag": {"Vzz_1e21_V_per_m2": 2.11, "asymmetry": 0.7}, "Ca": {"Vzz_1e21_V_per_m2": -1.34, "asymmetry": 0.5, "isotope": "43Ca", "quadrupole_coupling_size_MHz": 1.33, "highest_NQR_line_MHz": 0.277}, "La": {"Vzz_1e21_V_per_m2": -1.48, "asymmetry": 0.92, "Vzz_axis": "at 45° to its shortest bond (to Se)", "isotope": "139La", "quadrupole_coupling_size_MHz": 7.36, "highest_NQR_line_MHz": 1.43}, "Te": {"Vzz_1e21_V_per_m2": 16.7, "asymmetry": 0.13}, "Se": {"Vzz_1e21_V_per_m2": -11.3, "asymmetry": 0.85}}}, "structure": {"cell": {"a": 4.375, "b": 14.317, "c": 11.137}, "sites": [["Ag", "4c", 0, 0.4805, 0.25], ["Ca", "4c", 0, 0.7383, 0.25], ["La", "4a", 0, 0, 0], ["Te", "8f", 0, 0.3463, 0.0699], ["Se", "4c", 0, 0.0917, 0.25]], "relaxed_in": "r²SCAN+rVV10", "starting_structure": "a calculated one from the Open Quantum Materials Database"}, "ground_state": {"method": "r²SCAN+rVV10", "program": "dft", "energy_above_hull_meV_per_atom": 99, "magnetic_order": "none"}, "notes_on_the_results": {"notes": ["Where the asymmetry is near 1, Vzz's sign and axis say little."]}, "run_times": {"this_property": ["r²SCAN+rVV10 single point with electric field gradients (12 atoms, 120 k-points): 25 s on 4 vCPUs (AMD EPYC)."]}}